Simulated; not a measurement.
{"formula": "La4Si2O7S3", "space_group": "I4_1/amd", "property": "orbital make-up of the electronic states", "method": {"name": "r²SCAN, with Löwdin's projections of the states", "program": "our DFT code", "known_error": "In our tests on 61 crystals, our DFT code and VASP agreed within 0.05 eV on a centre and 1 point on a share nine times in ten, but another choice of orbitals often changes a share by 10 to 60% of itself, and typically moves a centre by 0.1 eV, or by 0.3 for an early metal's d and 0.7 for a metal's p."}, "notes": ["Our DFT code projects the states on free atoms' orbitals, made orthogonal by Löwdin's method, and our own script averages over energy, so counts and shares are approximate.", "A shell's centre is the mean energy of the middle 80% of its filled states, over all its element's atoms, and its marks are the means around their 10% and 90% points. Its count includes its share of the bonds, so a formally empty shell has one too.", "What a shell has below the lowest energy that is counted, as in the 2s bands of N, O and F, is left out, so its count can be short.", "Energies are from the valence-band top, and states are counted down to −12 eV. A shell may have gaps between its marks, so its centre is a mean and needn't be a level. Weight in a distant band can pull a mark far out, and the centre too.", "The shares of the highest filled and the lowest empty state are means over any states that are degenerate with them. Those within 0.3 eV can differ, since a flatter band nearby can outweigh that state.", "The rest of the states lies in shells that aren't named, such as most elements' outer s, or in no orbital, as between the atoms. Most metals' empty p shells aren't projected on, so their neighbours' counts and shares take in part of that weight.", "The d shell of La is wide enough to take in part of the neighbours' states, so its weight in the filled states can be too high.", "The f shell of La is empty in the free atom, so its count is mixed in from other states, and its weight in the filled states depends much on the projection.", "r²SCAN puts the empty f levels of La too low, so their share of the lowest empty states can be too high.", "The remaining notes are on the crystal's structure and ground state.", "The gap in r²SCAN is typically 20 to 30% too narrow, by our tests."], "values": {"filled_shells": {"La 5d": {"electrons_per_atom": 1.4, "centre_eV": -3.33, "lower_mark_eV": -8.7, "upper_mark_eV": -1.0}, "La 4f": {"electrons_per_atom": 0.2, "centre_eV": -2.26, "lower_mark_eV": -5.6, "upper_mark_eV": -0.6}, "Si 3p": {"electrons_per_atom": 0.9, "centre_eV": -5.68, "lower_mark_eV": -7.6, "upper_mark_eV": -4.1}, "O 2p": {"electrons_per_atom": 5.0, "centre_eV": -4.06, "lower_mark_eV": -6.6, "upper_mark_eV": -2.4}, "S 3p": {"electrons_per_atom": 4.7, "centre_eV": -1.28, "lower_mark_eV": -2.4, "upper_mark_eV": -0.4}}, "shares_within_0.3_eV_of_the_valence_band_top_percent": {"S 3p": 81, "O 2p": 10, "La 5d": 5, "La 4f": 2, "the rest": 2}, "shares_within_0.3_eV_of_the_conduction_band_bottom_percent": {"La 4f": 52, "La 5d": 39, "O 2p": 1, "S 3p": 1, "the rest": 6}, "shares_of_the_highest_filled_state_percent": {"S 3p": 79, "O 2p": 13, "La 5d": 3, "La 4f": 2, "Si 3p": 1, "the rest": 2}, "shares_of_the_lowest_empty_state_percent": {"La 5d": 50, "La 4f": 41, "O 2p": 2, "the rest": 7}}, "structure": {"origin_choice": 2, "cell": {"a": 12.159, "c": 14.443}, "sites": [["La", "16g", 0.1709, 0.4209, 0.875], ["La", "16h", 0, 0.0124, 0.3424], ["Si", "16h", 0, 0.1266, 0.0977], ["O", "8e", 0, 0.25, 0.1435], ["O", "16h", 0, 0.0264, 0.1742], ["O", "32i", 0.1164, 0.11, 0.044], ["S", "4a", 0, 0.75, 0.125], ["S", "4b", 0, 0.25, 0.375], ["S", "16f", 0.3506, 0, 0]], "relaxed_in": "r²SCAN", "starting_structure": "a measured one from the Crystallography Open Database"}, "ground_state": {"method": "r²SCAN", "program": "our DFT code", "energy_above_hull_meV_per_atom": 0, "magnetic_order": "none"}, "run_times": {"this_property": ["Our DFT code, r²SCAN single point with density of states (64 atoms, 3×3×3 k-mesh, 7×7×7 k-mesh for the density of states): 3.9 min on 16 vCPUs (AMD EPYC)."]}}